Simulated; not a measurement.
{"formula": "Y3Mg2Zr2", "space_group": "Cmmm", "property": "optical response and colour of a metal", "method": {"name": "r²SCAN", "program": "dft", "known_error": "In our tests on 21 metals, its reflectance near 633 nm missed the measured one by 4 percentage points in the median, but by 19 to 28 in copper, TiN and AuAl₂, and in an earlier test by 38 in VN."}, "notes": ["The spectrum is that of independent particles, without local fields or spin–orbit coupling. The free electrons' damping isn't calculated, but taken as 0.1 eV. The transitions between bands are smeared by 0.1 eV, and their lifetimes, which would smooth peaks and dips, are left out.", "A reflectance is a flat surface's at normal incidence, and the colour is that of its mirror reflection in daylight. They and ε are means over polarisations. The film is free-standing and has that mean ε, and the sunlight is AM1.5G. The sphere is far smaller than the wavelength, and a value for a range is a mean over photon energy.", "The lowest plasmon is taken as the first energy at which ε₁ rises through zero with an ε₂ under 2, or under 5 if that zero is sharp. The strongest peak of energy loss can lie far higher. Over 8 eV ε₁ often grazes zero, so the plasmon can be many eV wide, and another zero could have counted. Its energy hasn't been tested against measurement."], "structure": {"cell": {"a": 5.026, "b": 22.868, "c": 3.355}, "sites": [["Y", "2a", 0, 0, 0], ["Y", "4i", 0, 0.1514, 0], ["Mg", "4j", 0, 0.4256, 0.5], ["Zr", "4j", 0, 0.2754, 0.5]], "relaxed_in": "r²SCAN", "starting_structure": "a calculated one from the Alexandria database"}, "values": {"unscreened_plasma_energy_of_free_electrons_eV": 2.42, "least_unscreened_plasma_energy_over_polarisations_eV": 2.19, "polarisation_of_plasmon_and_onset": "along c", "lowest_plasmon_eV": 10.48, "interband_onset_eV": null, "reflectance_percent": {"450 nm": 53, "550 nm": 54, "633 nm": 57, "650 nm": 57}, "permittivity_at_633_nm": {"ε1": -3.9, "ε2": 19}, "interband_ε2": {"0.5 eV": 76, "0.75 eV": 50, "1 eV": 35, "1.25 eV": 29, "1.5 eV": 27, "2 eV": 18, "3 eV": 13, "5 eV": 4.9}, "plasmonic_quality_−ε1/ε2_at_633_nm": 0.21, "colour_CIELAB": {"L*": 79, "a*": 1, "b*": 1, "C*": 1}, "sunlight_absorbed_by_an_opaque_piece_percent": 41, "daylight_through_a_10_nm_film_percent": 26, "width_of_hyperbolic_range_eV": 0.0, "absorption_of_a_small_sphere_in_water_um2_per_um3": {"400 to 700 nm": 17, "700 to 1350 nm": 5.2}, "mean_interband_ε2_from_800_to_2500_nm": 41}, "ground_state": {"method": "r²SCAN", "program": "dft", "energy_above_hull_meV_per_atom": 93, "magnetic_order": "none", "kind_of_order_is_decided_in_this_method": false}, "notes_on_the_results": {"notes": ["The free electrons' plasma energy is 2.42 eV (2.4 along a, 2.2 along b and 2.7 along c). The plasmon is given for light polarised along c, where the crystal conducts best. That polarisation's ε₁ first rises through zero at 0.40 eV, but with an ε₂ of 71 that is too damped to count as a plasmon. The lowest zero that is sharp, or has little loss, is the plasmon at 10.48 eV.", "For light polarised along c, the ε₂ of the transitions between bands is already over 1 at 0.3 eV, the lowest energy that is looked at, so no onset is given. A clear window, in which it stays under 1 just above the plasmon, is looked for only where the plasmon lies under 5 eV.", "At 633 nm, depending on the polarisation, it reflects 55% along a, 58% along b and 58% along c, a contrast of 4 points by the unrounded values.", "The absorption of a small sphere of it in water has no strong, clear peak between 0.5 and 5 eV, but rises to 106 μm² per μm³ by 5 eV. The sphere's plasmon needs ε₁ near −3.5 and a small ε₂.", "From 1.04 eV to 1.60 eV, ε₁ is negative for one polarisation and positive for another, and that is the widest of several such stretches. But to count as hyperbolic it has to be larger in size than ε₂ in both, and no such range is 0.05 eV wide. Within that stretch it comes nearest at 1.12 eV, where ε is 3.8 + 32i along a, −11 + 30i along b and −0.77 + 28i along c."]}, "run_times": {"this_property": ["r²SCAN single point with independent-particle optics (7 atoms, 320 k-points, 160-point k-mesh for the optics, 118 bands, k·p interpolation between the k-points): 57 s on 4 vCPUs (AMD EPYC)."]}}